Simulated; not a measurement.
{"formula": "C8H7FO3", "space_group": "C2", "property": "spin–orbit splittings at the band edges", "method": {"name": "r²SCAN with spin–orbit coupling", "program": "dft", "known_error": "In our tests on 11 semiconductors with no atom heavier than tellurium, r²SCAN's split-off energies were typically 5% under the measured ones (in Carrier and Wei, arXiv:cond-mat/0403409), while its gaps are usually too narrow, and its spin splittings have had only one test against measurement (Sakano et al., arXiv:1205.3005)."}, "notes": ["The bands, and so the gap, were made self-consistent with spin–orbit coupling, with no atom moved.", "The remaining notes are on the crystal's structure and ground state.", "In a crystal of molecules, the gap in r²SCAN+rVV10 was typically 35 to 45% narrower than by G₀W₀ in our tests."], "values": {"r²SCAN_gap_without_the_coupling_eV": 3.71, "r²SCAN_gap_with_the_coupling_eV": 3.71, "valence_top_at": "Γ", "conduction_bottom_at": "Γ", "valence_spin_splitting_meV": 0, "valence_spin_splitting_coefficient_α_eV_Å": "under 0.05", "conduction_spin_splitting_meV": 0, "conduction_spin_splitting_coefficient_α_eV_Å": "under 0.05"}, "structure": {"cell": {"a": 8.313, "b": 5.781, "c": 15.466, "beta": 104.82}, "sites": [["C", "4c", -0.0012, 0.0019, 0.28], ["C", "4c", 0.0428, 0.0106, 0.3729], ["C", "4c", 0.0724, 0.9864, 0.132], ["C", "4c", 0.1203, 1, 0.2327], ["C", "4c", 0.1221, 0.7566, 0.0986], ["C", "4c", 0.1657, 0.5155, 0.6285], ["C", "4c", 0.2099, 0.0165, 0.4162], ["C", "4c", 0.212, 0.5076, 0.7212], ["H", "4c", 0.0504, 0.0134, 0.5894], ["H", "4c", 0.0636, 0.997, 0.8923], ["H", "4c", 0.0363, 0.5205, 0.5915], ["H", "4c", 0.0964, 0.4268, 0.1092], ["H", "4c", 0.1318, 0.9957, 0.7555], ["H", "4c", 0.117, 0.5091, 0.7579], ["H", "4c", 0.1984, 0.1114, 0.0488], ["O", "4c", 0.0628, 0.5778, 0.1323], ["O", "4c", 0.1473, 0.1688, 0.0949], ["O", "4c", 0.2072, 0.7483, 0.045], ["F", "4c", 0.2456, 0.5238, 0.4932]], "relaxed_in": "r²SCAN+rVV10", "starting_structure": "a measured one from the Crystallography Open Database"}, "ground_state": {"method": "r²SCAN+rVV10", "program": "dft", "energy_above_hull_meV_per_atom": 234, "magnetic_order": "none"}, "notes_on_the_results": {"notes": ["Without the coupling, neither edge is a threefold level that lies clear of the other bands, so no split-off energy is given.", "Spins at the valence edge: the band's two branches lie within 1 meV of each other. Near Γ they have no splitting that is linear in k, or one with a coefficient under 0.05 eV Å.", "Spins at the conduction edge: the band's two branches lie within 1 meV of each other. Near Γ they have no splitting that is linear in k, or one with a coefficient under 0.05 eV Å."]}, "run_times": {"this_property": ["r²SCAN single point (38 atoms, 24 k-points): 8 s on 4 vCPUs (AMD EPYC).", "r²SCAN single point (38 atoms, 120 k-points): 9 s on 16 vCPUs (AMD EPYC).", "r²SCAN single point with band energies, 2 runs (38 atoms, 24 k-points): 12 s (bands at 78 k-points) and 14 s (bands at 28 k-points) on 16 vCPUs.", "r²SCAN+SOC single point with band energies (38 atoms, 24 k-points, with a search for the band edges over many further k-points): 53 s on 16 vCPUs (AMD EPYC).", "Together these used 24 vCPU-minutes."]}}